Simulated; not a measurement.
{"step": "Al(N(CH3)2)2(Cp)* → Al(N(CH3)2)(Cp)* + N(CH3)2*", "abbreviations": {"Cp": "cyclopentadienyl, C5H5"}, "face": "NiAl(110)", "about": "Part of a network of reactions for the thermal atomic layer deposition of NiAl on itself. The slab was cut from the crystal at rev-vdW-DF2's lattice (a = 2.881 Å), and is 6.2 Å thick, with its lowest 50% of atoms held and Al and Ni outermost. In rev-vdW-DF2 it had the lowest surface energy of 8 endings of 5 low-index faces that aren't polar, each in its smallest cell, at chemical potentials midway between those of the film's equilibria with its two neighbouring solids. In rev-vdW-DF2's tests of this slab with Cl, CO and an adatom, a finer k-mesh than the energies' moved an energy of adsorption by up to 0.02 eV (1.2%), a wider cell (where the site was the same) by 0.01 eV (1.1%), and more held layers by 0.04 eV (2.9%), where the percentages are of those energies' mean size.", "method": "Plane-wave PAW DFT in our DFT code. rev-vdW-DF2 made the structures and vibrations, from starts that learned potentials proposed, and r²SCAN+rVV10, optB88-vdW and RPBE are single points on those structures. optB88-vdW is close kin to rev-vdW-DF2, so their agreement shows little, and RPBE has no dispersion, so it binds large fragments too weakly. A star marks what is adsorbed. Each fragment is alone in its cell on a clean face, where a film that grows is crowded and rough. Energies are electronic, with no zero-point energy unless they say so. The slab is Al56Ni56, with its lowest 56 atoms held, in a cell of 1.64 nm² by 25 Å, with a dipole correction. Its k-mesh is 2×2 shifted for structures and 3×3 for energies, which are extrapolated from a Gaussian smearing of 0.2 eV. Each energy had a search for lower electronic states. rev-vdW-DF2's also tested for a magnet, and the other methods have spin only where it found one. Wavenumbers are with the slab held still, so by the reduced mass the stretch of a bond to one of its atoms is too low, by up to about half where that atom is much the lighter. Reactants and products are each at their lowest found, and apart, from runs that aren't among those timed here. Free molecules and solids were relaxed in rev-vdW-DF2 too, in cells and meshes of their own, and each method has one cutoff for them and the slab. Atoms count as bonded within 1.22 times the sum of their covalent radii plus 0.1 Å, and hollows of different stacking aren't told apart.", "search": "The learned potential PET-MAD began 18 scans and 40 guesses with the bonds half made, and refined the lowest, which it also tried at 24 other places. Another learned potential climbed from 32 copies of the lowest tops. DFT tried 4 of the lowest paths, and a lower one may exist. Moves between sites and conformers are taken to be faster than the step. One calculator jumped between all these structures, which is the likely cause of any warning on its trajectory's energy.", "known_errors": ["Against 15 barriers of small molecules on Ru, Rh, Ir and NiAl, derived from measurements (three are those of functionals that match molecular beams, one of them RPBE), the mean absolute error was 0.41 eV (46% of the mean size) in rev-vdW-DF2, 0.50 (55%) in r²SCAN+rVV10, 0.35 (39%) in optB88-vdW and 0.16 (18%) in RPBE. On average rev-vdW-DF2 put the 7 from the gas 0.56 eV (77%) too low, the 5 splittings on the surface 0.29 eV (31%) too low and the 3 recombinations 0.28 eV (22%) too high. In rev-vdW-DF2, 29 differences between them of over 0.2 eV (0.87 on average) were 58% off, and 86% had the right sign. So rev-vdW-DF2 missed our pass mark (0.2 eV and 25%, with differences under 50% off and 85% right in sign). RPBE met it. Trends between faces are barely tested. No measured case had a halogen, a precursor or a large ligand, or was on Mo or a silicide.", "In all 26 whole reactions that were checked against tabulated enthalpies (of metal halides, carbonyls and RuO₄), all four methods put the way from the gaseous precursor to the film too far uphill, by a mean 1.6 to 1.9 eV a molecule (47% to 57% of the mean size). Their spread doesn't show this error, and how it's shared among the steps is unknown.", "A random 162 steps were searched again on PET-MAD alone, about three times as hard and from another seed. In rev-vdW-DF2 its top was over 0.1 eV lower (about 14% of a typical barrier) in 24, and that much higher in 11. Only 10 of the lower ones were converged saddles that lead to the products, and those were at most 0.5 eV lower.", "As a test of the program alone, VASP made r²SCAN+rVV10 single points on the same structures for 1099 steps of smaller fragments without spin. Its barriers differed from our DFT code's by a mean 0.004 eV (0.6% of their mean size), and by at most 0.03."], "outcome": "The top is a saddle that was converged on DFT's forces, with a negative curvature along its mode. DFT relaxations from its two sides gave the structures before and after it. Those could stop at 0.05 eV/Å, so either may be a shelf and no true minimum.", "top_above_the_reactants_eV": {"rev-vdW-DF2": 0.68, "r²SCAN+rVV10": 0.72, "optB88-vdW": 0.7, "RPBE": 0.53, "range": "0.19 eV, 29% of their mean size (0.04 eV without RPBE)"}, "top_above_the_free_molecule_eV": {"rev-vdW-DF2": -1.82, "r²SCAN+rVV10": -1.96, "optB88-vdW": -1.91, "RPBE": 0.15, "range": "2.11 eV, 145% of their mean size (0.14 eV without RPBE)", "signs": "differ, but only by RPBE's"}, "reaction_energy_eV": {"rev-vdW-DF2": 0.19, "r²SCAN+rVV10": 0.19, "optB88-vdW": 0.24, "RPBE": -0.02, "range": "0.26 eV, 162% of their mean size (0.05 eV without RPBE)", "signs": "too near zero to tell"}, "rates": {"about": "By transition-state theory, at kT/h over the highest in free energy of the top and the two sides, with no tunnelling, diffusion or count of equivalent paths. Where two fragments meet, a constant is per site, and is to be multiplied by both coverages. The adsorbate's atoms vibrate harmonically on a rigid slab, with imaginary modes and those under 50 cm⁻¹ raised to that, which understates the entropy of what is loosely bound.", "°C": [200, 300, 400], "forward": {"rev-vdW-DF2_zero_point_change_to_the_top_eV": -0.05, "rev-vdW-DF2_prefactor_over_the_top_at_300_°C_per_s": "1.8e+13", "log10_rate_constant_per_s": {"rev-vdW-DF2": [6.6, 7.8, 8.6], "r²SCAN+rVV10": [6.0, 7.4, 8.3], "optB88-vdW": [6.3, 7.6, 8.5], "RPBE": [8.1, 9.1, 9.7], "range": [2.1, 1.7, 1.4], "range_without_RPBE": [0.6, 0.4, 0.3]}}, "backward": {"rev-vdW-DF2_zero_point_change_to_the_top_eV": 0.02, "rev-vdW-DF2_prefactor_over_the_top_at_300_°C_per_s": "1.3e+12", "log10_rate_constant_per_s": {"rev-vdW-DF2": [6.7, 7.6, 8.3], "r²SCAN+rVV10": [6.2, 7.2, 7.9], "optB88-vdW": [7.1, 7.9, 8.5], "RPBE": [6.0, 7.1, 7.8], "range": [1.1, 0.8, 0.7], "range_without_RPBE": [0.9, 0.7, 0.6]}}, "from_the_gas": {"about": "Of an ideal gas that is trapped at every collision, and then either leaves or takes this step, on 15 sites a nm².", "collisions_per_site_and_s_at_10_Pa": [6000.0, 5500.0, 5000.0], "log10_chance_per_collision": {"rev-vdW-DF2": [0.0, 0.0, 0.0], "r²SCAN+rVV10": [0.0, 0.0, 0.0], "optB88-vdW": [0.0, 0.0, 0.0], "RPBE": [-9.8, -9.3, -9.0], "range": [9.8, 9.3, 9.0], "range_without_RPBE": [0.0, 0.0, 0.0]}}}, "in_rev-vdW-DF2": {"apart": {"Al(N(CH3)2)2(Cp)*": "Al to 2 Al and 1 Ni; N to 1 Al (×2)", "Al(N(CH3)2)(Cp)*": "Al to 2 Al and 2 Ni; N to 1 Al", "N(CH3)2*": "N to 2 Al"}, "along_the_path": {"before": {"eV_against_the_top_on_the_structures_mesh": -0.67, "parting_Al1–N15_Å": 1.99, "bonded": "Al to 2 Al and 1 Ni; N to 1 Al (×2)"}, "top": {"eV_against_the_top_on_the_structures_mesh": 0.0, "parting_Al1–N15_Å": 3.3, "bonded": "Al to 2 Al and 1 Ni; N to 1 Al (×2)"}, "after": {"eV_against_the_top_on_the_structures_mesh": -0.44, "parting_Al1–N15_Å": 4.68, "bonded": "Al to 2 Al and 2 Ni; N to 1 Al; N to 2 Al"}}, "at_the_top": {"bonds_to_the_slab_Å": {"Al1–Ni(s)": [2.3], "Al1–Al(s)": [2.82, 3.11], "N6–Al(s)": [2.08], "N15–Al(s)": [1.9]}, "own_bonds_Å": {"Al1–N6": 1.96, "C2–N6": 1.48, "N6–C7": 1.48, "C11–N15": 1.46, "N15–C16": 1.46, "C20–C22": 1.41, "C22–C24": 1.4, "Al1–C26": 2.14, "C24–C26": 1.43, "Al1–C28": 2.24, "C20–C28": 1.41, "C26–C28": 1.46}, "bader_charge_e": -0.43, "bader_charges_e": {"Al1": 1.93, "C2": 0.27, "N6": -1.49, "C7": 0.29, "C11": 0.32, "N15": -1.33, "C16": 0.32, "C20": -0.09, "C22": -0.07, "C24": -0.07, "C26": -0.41, "C28": -0.31}, "work_function_eV": {"clean": 4.87, "with_it": 4.16}, "d_band_centre_of_the_bonded_atoms_when_clean_eV": -1.54, "largest_move_of_a_slab_atom_Å": 0.36, "wavenumbers_cm-1": "61i 46 62 69 74 97 116 134 152 153 169 177 196 202 210 236 242 259 272 308 339 347 351 413 452 490 512 571 605 729 756 771 819 825 847 886 894 924 981 1000 1014 1032 1056 1058 1065 1070 1088 1104 1112 1124 1129 1202 1211 1240 1326 1355 1377 1379 1395 1400 1404 1413 1417 1425 1429 1438 1440 1442 1454 1455 2831 2853 2869 2877 2887 2895 2935 2953 2957 2980 2981 3084 3088 3110 3122 3137 3142", "structure_Å": "Al1 0.00 0.00 2.05; C2 2.76 0.21 2.84; H3 3.79 -0.11 2.62; H4 2.66 0.29 3.94; H5 2.61 1.21 2.40; N6 1.79 -0.77 2.30; C7 1.97 -2.02 3.07; H8 1.65 -1.89 4.12; H9 3.03 -2.31 3.06; H10 1.40 -2.83 2.61; C11 -2.30 -2.68 2.80; H12 -2.13 -2.40 3.86; H13 -3.08 -3.47 2.80; H14 -2.73 -1.81 2.26; N15 -1.07 -3.12 2.17; C16 -0.53 -4.24 2.93; H17 0.39 -4.64 2.47; H18 -0.31 -3.93 3.98; H19 -1.25 -5.08 2.99; C20 -0.95 2.49 3.23; H21 -0.60 3.48 2.96; C22 -2.27 2.00 3.11; H23 -3.12 2.57 2.71; C24 -2.31 0.67 3.53; H25 -3.18 0.03 3.54; C26 -0.99 0.28 3.92; H27 -0.73 -0.59 4.52; C28 -0.14 1.45 3.75; H29 0.87 1.56 4.12; Al(s) 1.87 -1.10 0.25; Al(s) -0.59 2.26 0.00; Ni(s) -0.59 -0.23 -0.16; Al(s) -0.63 -2.75 0.36"}}, "notes": ["Whatever has over nine atoms other than H is in a wider cell than the rest. Each energy is taken against its own cell's clean slab.", "No barrier was sought between the gas and its adsorbed state."], "run_times": ["a search for a fragment's poses with the learned potential PET-MAD (141 atoms): 1,509 s on 16 vCPUs (Intel Xeon).", "a search for a step's saddles with the learned potential PET-MAD (141 atoms): 1,319 s on 16 vCPUs (AMD EPYC).", "rev-vdW-DF2 search for a saddle and its ends in our DFT code, with the learned potential PET-MAD choosing the steps, 2 runs (141 atoms): 982 to 2,013 s each on 16 vCPUs (AMD EPYC).", "rev-vdW-DF2 relaxation of a slab in our DFT code (112 atoms): 39 s on 16 vCPUs (AMD EPYC).", "rev-vdW-DF2 single point on a slab in our DFT code, with a search for lower electronic states, 3 runs (112 to 141 atoms): 30 to 493 s each on 16 vCPUs (AMD EPYC).", "r²SCAN+rVV10 single point on a slab in our DFT code, with a search for lower electronic states, 2 runs (112 to 141 atoms): 181 to 467 s each on 16 vCPUs (AMD EPYC).", "optB88-vdW single point on a slab in our DFT code, with a search for lower electronic states, 2 runs (112 to 141 atoms): 49 to 129 s each on 16 vCPUs (AMD EPYC).", "RPBE single point on a slab in our DFT code, with a search for lower electronic states, 2 runs (112 to 141 atoms): 39 to 95 s each on 16 vCPUs (AMD EPYC).", "searches for saddles and their ends with a learned potential, and not DFT (141 atoms): 21 s on one shared H100.", "rev-vdW-DF2 force constants of an adsorbate by finite differences in our DFT code, 5 runs (141 atoms): 1,320 to 1,811 s each on 16 vCPUs (AMD EPYC)."]}